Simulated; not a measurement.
{"material": "amorphous Hf₀.₇Al₀.₃O₁.₈₅ on 4H-SiC", "family": "amorphous insulators on GaN and silicon carbide", "design": {"channel": "4H-SiC", "host": "Hf", "guest": "Al", "share": 0.3, "nitrogen": 0}, "what": "one cell of amorphous Hf₀.₇Al₀.₃O₁.₈₅", "formula": "Al12Hf28O74", "method": "Quenched from the melt with the learned potential PET-MAD, which also gave the vibrations, and relaxed with its cell in r²SCAN (our DFT code). The gap with vibrations is from one snapshot, so its difference from the gap at rest is noisy. A gap is at Γ. It passes over one filled level for every 20 anions, and up to as many empty ones that are spread over fewer than ten atoms. The optical permittivity is from r²SCAN in VASP.", "check_against_measurements": {"summary": "Barriers for holes were compared with 18 photoemission values from three groups, mostly of simple oxides on GaN. A change of insulator within one group's values was 0.63 eV off, against 1.03 eV for predicting no change, but among the metal oxides alone it was hardly better than predicting no change. Barriers for electrons failed the same check (1.6 eV off, no better than no change), and oxynitrides, the interface's own dipole and the other properties are unchecked.", "properties": {"barrier for holes": {"bar": "missed, with an error in a change of 0.63 eV, where 0.5 was allowed and predicting no change gives 1.03", "least_change_taken_as_resolved": "0.65 eV"}}, "failed": {"barrier for electrons": "an error in a change of 1.63 eV, against a bar of 0.50 and 1.60 for predicting no change"}}, "known_limit": "Against 12 measured cases on GaN and SiC, ten of this method's conduction edges were within about 0.8 eV, as often high as low. MgO's was about 3 eV too low, and that of an oxide of Al and Ti 1.5 eV too high. So a change in the barrier for electrons between insulators was no better than predicting none.", "caveats": ["By our own rule, a cell is partly crystallised if its cations' strongest Bragg peak is over half a perfect crystal's. Glassy ones have 0.15 to 0.4 of it, and some lie between.", "The hybrid's gaps of these glasses can miss those of real films by about 2 eV either way. Silica's is 9.9 eV against a measured 8.9 (Afanas'ev and Stesmans, 2000), and MgO's barriers on GaN are 2.3 eV for holes and 0.1 for electrons, against a measured 1.2 and 2.8 (Supardan and colleagues, 2019)."], "quench_ps": 13.8, "partly_crystallised": false, "density_g_cm3": 7.593, "optical_permittivity_zz": 3.783, "gap_ev": {"r2scan": 4.61, "hse06": 5.711, "dielectric_dependent_pbe0": 6.606, "dielectric_dependent_pbe0_with_vibrations": 6.78}, "cations": {"Al": {"anions_around": 4.833, "median_bond_angstrom": 1.833}, "Hf": {"anions_around": 6.25, "median_bond_angstrom": 2.104}}, "largest_force_left_ev_angstrom": 0.024, "structure_from_learned_potential": {"lattice_angstrom": [[11.251, 0.0, 0.0], [0.0, 11.251, 0.0], [0.0, 0.0, 11.251]], "sites_fractional": [["O", 0.8889, 0.7325, 0.7417], ["O", 0.8011, 0.6511, 0.2578], ["O", 0.5413, 0.6886, 0.4479], ["O", 0.7745, 0.724, 0.9591], ["Hf", 0.4256, 0.987, 0.5782], ["Hf", 0.7316, 0.3502, 0.7419], ["Al", 0.8, 0.8886, 0.9655], ["Hf", 0.4096, 0.3771, 0.8143], ["O", 0.816, 0.0458, 0.0176], ["O", 0.4403, 0.5731, 0.6432], ["O", 0.176, 0.6656, 0.0597], ["Hf", 0.1708, 0.7864, 0.1897], ["O", 0.034, 0.1973, 0.1747], ["O", 0.922, 0.6191, 0.4786], ["O", 0.5617, 0.7908, 0.2532], ["Hf", 0.8457, 0.1165, 0.8579], ["Al", 0.934, 0.6927, 0.9003], ["O", 0.0835, 0.1962, 0.6086], ["O", 0.1377, 0.7607, 0.6189], ["Al", 0.0396, 0.5386, 0.138], ["O", 0.5576, 0.4491, 0.9018], ["Hf", 0.2083, 0.1311, 0.2238], ["O", 0.5596, 0.9471, 0.4651], ["Hf", 0.5286, 0.0915, 0.8444], ["O", 0.1205, 0.4417, 0.016], ["O", 0.0962, 0.833, 0.35], ["Hf", 0.4633, 0.9235, 0.1434], ["O", 0.9789, 0.4518, 0.6439], ["O", 0.9593, 0.8443, 0.9566], ["O", 0.755, 0.1645, 0.2139], ["O", 0.7079, 0.7815, 0.561], ["O", 0.3424, 0.7766, 0.2285], ["O", 0.4254, 0.9493, 0.7635], ["Hf", 0.8525, 0.4425, 0.4981], ["O", 0.3231, 0.8391, 0.5217], ["O", 0.0279, 0.0896, 0.9284], ["O", 0.0268, 0.6728, 0.2297], ["O", 0.5929, 0.0205, 0.2382], ["O", 0.1543, 0.0708, 0.394], ["Hf", 0.6816, 0.7161, 0.1398], ["Hf", 0.072, 0.2641, 0.9947], ["Hf", 0.6954, 0.0652, 0.3792], ["O", 0.882, 0.2453, 0.7396], ["Hf", 0.8988, 0.1717, 0.5636], ["O", 0.3026, 0.716, 0.8014], ["O", 0.353, 0.4612, 0.9892], ["O", 0.9567, 0.0299, 0.7107], ["O", 0.5325, 0.3117, 0.1648], ["Hf", 0.3013, 0.6677, 0.5951], ["O", 0.7641, 0.2951, 0.5675], ["Hf", 0.2725, 0.4325, 0.3694], ["Hf", 0.1188, 0.0891, 0.7589], ["Hf", 0.6552, 0.6026, 0.8921], ["O", 0.334, 0.3028, 0.6586], ["O", 0.1546, 0.456, 0.2337], ["O", 0.2486, 0.4604, 0.7886], ["O", 0.532, 0.1146, 0.6561], ["Hf", 0.0115, 0.6348, 0.646], ["Al", 0.4795, 0.2742, 0.3038], ["O", 0.0647, 0.6278, 0.8247], ["Hf", 0.4453, 0.647, 0.2996], ["Hf", 0.5198, 0.4644, 0.0879], ["O", 0.8973, 0.296, 0.9719], ["Al", 0.077, 0.9455, 0.9752], ["O", 0.8721, 0.1177, 0.3912], ["O", 0.1863, 0.9427, 0.859], ["O", 0.9588, 0.312, 0.4391], ["Hf", 0.1405, 0.9001, 0.506], ["O", 0.7053, 0.8833, 0.0941], ["O", 0.1971, 0.3251, 0.4839], ["O", 0.5514, 0.6553, 0.0303], ["Hf", 0.4845, 0.2645, 0.5595], ["Al", 0.6889, 0.055, 0.1143], ["O", 0.2333, 0.2507, 0.0798], ["O", 0.4162, 0.2152, 0.8765], ["Al", 0.2547, 0.4098, 0.1092], ["O", 0.3166, 0.2614, 0.2888], ["O", 0.7917, 0.4819, 0.8527], ["O", 0.957, 0.8614, 0.5245], ["O", 0.367, 0.134, 0.4949], ["Hf", 0.2194, 0.5926, 0.9042], ["Al", 0.6336, 0.8169, 0.4148], ["Hf", 0.9207, 0.756, 0.3618], ["Al", 0.7633, 0.4989, 0.2272], ["Al", 0.2107, 0.1644, 0.5076], ["Hf", 0.1517, 0.3731, 0.6597], ["O", 0.5603, 0.0429, 0.0143], ["O", 0.5555, 0.3547, 0.6967], ["O", 0.9407, 0.5802, 0.0133], ["O", 0.7682, 0.0397, 0.5679], ["Al", 0.8545, 0.446, 0.0018], ["O", 0.5943, 0.5573, 0.2366], ["O", 0.717, 0.4932, 0.0724], ["Hf", 0.6041, 0.6319, 0.6085], ["O", 0.6819, 0.1961, 0.8412], ["O", 0.7727, 0.8702, 0.3525], ["O", 0.2206, 0.0251, 0.6205], ["O", 0.1309, 0.9452, 0.1194], ["O", 0.603, 0.7029, 0.7661], ["Al", 0.3282, 0.8636, 0.8557], ["O", 0.5781, 0.2, 0.4063], ["O", 0.7648, 0.949, 0.8187], ["O", 0.1732, 0.5429, 0.5888], ["O", 0.3436, 0.0269, 0.2074], ["Hf", 0.8952, 0.2575, 0.2718], ["O", 0.3728, 0.4966, 0.2074], ["O", 0.7684, 0.4024, 0.3454], ["Hf", 0.8233, 0.8873, 0.6494], ["O", 0.7276, 0.5084, 0.6202], ["O", 0.3144, 0.6041, 0.418], ["O", 0.4467, 0.384, 0.4211], ["O", 0.1362, 0.2578, 0.8207], ["O", 0.3828, 0.8694, 0.9983], ["O", 0.9108, 0.4313, 0.1724]]}, "structure_after_r2scan": {"lattice_angstrom": [[11.268, -0.013, 0.005], [-0.013, 11.126, -0.024], [0.005, -0.024, 11.349]], "sites_fractional": [["O", 0.8887, 0.7329, 0.7412], ["O", 0.8008, 0.6499, 0.2611], ["O", 0.5444, 0.6848, 0.4472], ["O", 0.7734, 0.7254, 0.9582], ["Hf", 0.4264, 0.9881, 0.579], ["Hf", 0.7338, 0.3521, 0.7391], ["Al", 0.8001, 0.8903, 0.9661], ["Hf", 0.4097, 0.3769, 0.8144], ["O", 0.8126, 0.0503, 0.0146], ["O", 0.4403, 0.575, 0.6428], ["O", 0.1724, 0.6655, 0.0603], ["Hf", 0.1709, 0.7872, 0.1902], ["O", 0.0329, 0.196, 0.1743], ["O", 0.9248, 0.6207, 0.4785], ["O", 0.5623, 0.7902, 0.254], ["Hf", 0.8456, 0.1186, 0.8572], ["Al", 0.932, 0.6926, 0.8984], ["O", 0.0839, 0.1955, 0.6092], ["O", 0.1376, 0.7621, 0.6196], ["Al", 0.0389, 0.5409, 0.1349], ["O", 0.5552, 0.4501, 0.9038], ["Hf", 0.206, 0.1303, 0.2245], ["O", 0.5587, 0.9468, 0.4647], ["Hf", 0.532, 0.0897, 0.8434], ["O", 0.12, 0.442, 0.0158], ["O", 0.0996, 0.8313, 0.3516], ["Hf", 0.4603, 0.9213, 0.1434], ["O", 0.9781, 0.4513, 0.6423], ["O", 0.9587, 0.8454, 0.9547], ["O", 0.7562, 0.162, 0.2145], ["O", 0.7078, 0.7822, 0.5613], ["O", 0.3425, 0.7729, 0.2276], ["O", 0.4264, 0.9485, 0.7638], ["Hf", 0.855, 0.4433, 0.4958], ["O", 0.3242, 0.839, 0.5218], ["O", 0.0279, 0.089, 0.9276], ["O", 0.0247, 0.6748, 0.2285], ["O", 0.589, 0.0221, 0.2359], ["O", 0.1549, 0.0722, 0.3947], ["Hf", 0.6839, 0.7166, 0.1428], ["Hf", 0.0719, 0.2632, 0.9954], ["Hf", 0.6944, 0.064, 0.3769], ["O", 0.8824, 0.2464, 0.7381], ["Hf", 0.8991, 0.1709, 0.5632], ["O", 0.3018, 0.7156, 0.8017], ["O", 0.3519, 0.4613, 0.99], ["O", 0.9562, 0.029, 0.7109], ["O", 0.5322, 0.3084, 0.166], ["Hf", 0.3011, 0.6679, 0.5948], ["O", 0.766, 0.2959, 0.5661], ["Hf", 0.2705, 0.431, 0.3683], ["Hf", 0.1184, 0.0882, 0.7589], ["Hf", 0.6518, 0.6051, 0.8939], ["O", 0.3345, 0.3027, 0.659], ["O", 0.1541, 0.4574, 0.2322], ["O", 0.2484, 0.4603, 0.79], ["O", 0.5325, 0.1166, 0.656], ["Hf", 0.012, 0.6354, 0.647], ["Al", 0.4793, 0.2726, 0.305], ["O", 0.0636, 0.6278, 0.8245], ["Hf", 0.4465, 0.6448, 0.3009], ["Hf", 0.5192, 0.4616, 0.0884], ["O", 0.8981, 0.2964, 0.9691], ["Al", 0.0779, 0.945, 0.9746], ["O", 0.8706, 0.1173, 0.3916], ["O", 0.1873, 0.9428, 0.8597], ["O", 0.9613, 0.3122, 0.4377], ["Hf", 0.1411, 0.9006, 0.506], ["O", 0.7151, 0.8847, 0.1005], ["O", 0.1982, 0.3254, 0.4857], ["O", 0.5526, 0.6566, 0.0348], ["Hf", 0.4852, 0.2674, 0.5597], ["Al", 0.6878, 0.0543, 0.1143], ["O", 0.2322, 0.2503, 0.0814], ["O", 0.4186, 0.2135, 0.8752], ["Al", 0.2537, 0.4113, 0.1089], ["O", 0.3167, 0.2599, 0.2895], ["O", 0.7892, 0.4839, 0.8535], ["O", 0.9577, 0.8645, 0.5239], ["O", 0.3683, 0.1344, 0.4944], ["Hf", 0.2174, 0.593, 0.9043], ["Al", 0.6337, 0.8155, 0.4165], ["Hf", 0.9217, 0.7574, 0.3624], ["Al", 0.7619, 0.4967, 0.227], ["Al", 0.2122, 0.1642, 0.5091], ["Hf", 0.152, 0.3729, 0.6608], ["O", 0.5616, 0.0371, 0.0118], ["O", 0.5563, 0.3587, 0.6964], ["O", 0.9397, 0.5813, 0.0119], ["O", 0.7682, 0.0401, 0.5685], ["Al", 0.8534, 0.4465, 0.0013], ["O", 0.5955, 0.5539, 0.2369], ["O", 0.7165, 0.4917, 0.0731], ["Hf", 0.6051, 0.6321, 0.6089], ["O", 0.6823, 0.1984, 0.8388], ["O", 0.7711, 0.8707, 0.3541], ["O", 0.2222, 0.0267, 0.6205], ["O", 0.1282, 0.9457, 0.119], ["O", 0.6034, 0.7029, 0.766], ["Al", 0.3288, 0.864, 0.8559], ["O", 0.5784, 0.2008, 0.4073], ["O", 0.7635, 0.9487, 0.8186], ["O", 0.1729, 0.5429, 0.5916], ["O", 0.3389, 0.0231, 0.2059], ["Hf", 0.896, 0.2566, 0.2728], ["O", 0.3728, 0.4955, 0.2065], ["O", 0.771, 0.4003, 0.3445], ["Hf", 0.8235, 0.8885, 0.6502], ["O", 0.7299, 0.5103, 0.6177], ["O", 0.3147, 0.6028, 0.4188], ["O", 0.4458, 0.3853, 0.4195], ["O", 0.1359, 0.2574, 0.8215], ["O", 0.38, 0.8674, 0.9985], ["O", 0.91, 0.4309, 0.1701]]}, "run_times": ["r²SCAN and HSE06 on the channel's crystal in our DFT code (8 atoms): 8 s on 16 vCPUs (Intel Xeon).", "melt, quench and vibrations of the glass with PET-MAD, 6 runs (114 atoms): 2,317 to 2,909 s each on 4 vCPUs (AMD EPYC).", "r²SCAN relaxation of the glass in our DFT code, 6 runs (114 atoms): 196 to 564 s each on 16 vCPUs (AMD EPYC, Intel Xeon).", "levels of the glass in our DFT code, once with HSE06 and twice with dielectric-dependent PBE0, 6 runs (114 atoms): 466 to 752 s each on 16 vCPUs (AMD EPYC).", "melt and quench of the insulator on the channel with PET-MAD, 10 runs (277 atoms): 1,115 to 5,587 s each on 16 vCPUs (AMD EPYC, Intel Xeon).", "r²SCAN relaxation of the stack in our DFT code, 10 runs (373 atoms): 176 to 544 s each on 16 vCPUs (AMD EPYC, Intel Xeon)."]}